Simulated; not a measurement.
{"formula": "La2Rh3CuAs4", "space_group": "P-4m2", "property": "Bader charges", "method": {"name": "r²SCAN, with Bader's analysis of the density", "program": "our DFT code", "known_error": "In our tests on over 100 crystals, our DFT code's and VASP's mean charges of an element differed by 0.01 e in the median, and by about 0.3 e at most, in perchlorates, where our DFT code's match a calculation with all the electrons."}, "notes": ["Sites are numbered by element in the order of the structure's list, and are given only where an element's atoms differ by 0.05 e or more.", "A Bader charge is not an oxidation state: in a salt it's usually smaller, and in an alloy it also counts how the atoms share the space.", "Our own script averages the atoms' charges, and gives any maximum of the density on a bond between two like atoms of a non-metal or metalloid to those atoms.", "Electrons between the atoms, as in an electride, count as an atom's unless the density has a maximum there."], "values": {"mean_charges_e": {"La": 1.6, "Rh": -0.54, "Cu": 0.1, "As": -0.42}, "charges_of_unlike_sites_e": {"As1": -0.24, "As2": -0.24, "As3": -0.6}, "mean_basin_volumes_Å3": {"La": 21.0, "Rh": 18.5, "Cu": 13.8, "As": 18.8}}, "structure": {"cell": {"a": 4.367, "c": 9.778}, "sites": [["La", "2g", 0, 0.5, 0.2514], ["Rh", "1a", 0, 0, 0], ["Rh", "2g", 0, 0.5, 0.6147], ["Cu", "1b", 0.5, 0.5, 0], ["As", "1c", 0.5, 0.5, 0.5], ["As", "1d", 0, 0, 0.5], ["As", "2g", 0, 0.5, 0.8686]], "relaxed_in": "r²SCAN", "starting_structure": "a calculated one from the Alexandria database"}, "ground_state": {"method": "r²SCAN", "program": "our DFT code", "energy_above_hull_meV_per_atom": 26, "magnetic_order": "none"}, "run_times": {"this_property": ["Our DFT code, r²SCAN single point with Bader charges (10 atoms, 486 k-points): 47 s on 4 vCPUs (AMD EPYC)."]}}